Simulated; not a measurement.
{"reaction": "Si(nPr)(NMe2)3 → Si(NMe2)3 + nPr", "what": "Loss of nPr from tris(dimethylamino)(propyl)silane as a radical, in the gas", "ligands": {"nPr": "propyl", "NMe2": "dimethylamido"}, "about": "Each species is calculated as one uncharged molecule in vacuum, in its lowest form found, whatever its form in a real solid, liquid or vapour. Molecules are chosen to fill series, and some have never been made.", "series": ["Loss of nPr from M(nPr)(NMe2)3 as a radical, in the gas", "Loss of X from Si(NMe2)3X as a radical, in the gas", "Loss of nPr from Si(nPr)Z3 as a radical, in the gas"], "method": {"program": "The DFT code, in Gaussian basis sets, with all electrons and scalar relativity (X2C).", "structures": "Shapes, conformers and spins were searched with the learned potential OrbMol-v2. The lowest few of each spin were then relaxed in PBE0-D3(BJ), which also gave the harmonic vibrations. That used x2c-TZVPPall on C and H, and the energies' basis on other atoms.", "energies": "Single points on those structures, each with a search for lower electronic states, in x2c-TZVPPall (quadruple zeta from K on) with added diffuse functions, and with no counterpoise correction. Open shells are unrestricted, and so is a singlet where that lowers it. Each species has the spin that is lowest in ωB97M-V, which is the main method. ωB97M(2) is a double hybrid.", "CCSD(T)": "On restricted Hartree–Fock orbitals, in x2c-TZVPPall, plus MP2's change on going to x2c-QZVPPall with added diffuse functions. Hf to Hg instead have cc-pwCVTZ-PP and cc-pwCVQZ-PP, with core potentials. The valence is correlated, with any shells just under it, and the rest is frozen. It isn't extrapolated to a complete basis.", "thermal_terms": "An ideal gas at 1 bar, of rigid rotors with PBE0-D3(BJ)'s unscaled harmonic vibrations. The entropy of modes under about 100 cm⁻¹ is damped by Grimme's formula. Only one conformer counts, so entropies and free energies of floppy molecules are rough. All the methods share these terms, and the spin–orbit shift.", "charges_and_bond_orders": "Intrinsic charges and spin populations come from the DFT code's own form of intrinsic atomic orbitals, and bond orders are Wiberg–Mayer indices in similar orbitals.", "spin_orbit_coupling": "Only degenerate radicals' first-order lowering is counted, from their PBE0 orbitals, or for a free atom from the DFT code's built-in PBE atom."}, "check_against_measurements": "On 36 measured main-group bond enthalpies (nearly all to H, halogens or alkyls, and none of them to Ga or In), ωB97M-V is off by a mean of 10 kJ/mol (3.1%), and passes the marks that were set beforehand. Its changes between like molecules are 18% off, and 40 of the 40 clear ones have the right sign. The other methods' mean errors are PBE0-D3(BJ) 4.7% on 39, r²SCAN-D4 5.4% on 39, ωB97M(2) 3.3%, CCSD(T) 3.3% on 38. Cases that the two ωB97M functionals were probably fitted to don't count for those.", "check_of_the_search": "Of 139 random reactions that were searched again, with 2.5 times the effort and other random starts, 0 of 263 species and 2 of 32 saddles came out over 4 kJ/mol lower. The largest fall in a barrier was 41 kJ/mol (13%). The reaction enthalpies moved by a mean of 0.1 kJ/mol (0.04%). That leaves out 1 whose repeat hadn't ended.", "products_less_reactants": {"enthalpy_at_298_K_kJ_per_mol": {"ωB97M-V": 381.8, "PBE0-D3(BJ)": 353.1, "r²SCAN-D4": 333.1, "ωB97M(2)": 378.8, "CCSD(T)": 372.9}, "agreement": "The 5 values agree on its sign. They span 49 kJ/mol, or 13% of ωB97M-V's.", "its_parts_kJ_per_mol": {"ωB97M-V electronic energy": 397.2, "spin–orbit shift": 0.0, "PBE0-D3(BJ) zero-point energy": -20.1, "heating to 298 K": 4.7}, "PBE0-D3(BJ)_entropy_at_298_K_J_per_mol_K": 217, "ωB97M-V_Gibbs_energy_at_1_bar_kJ_per_mol": {"298 K": 317, "500 K": 272, "700 K": 228}, "D3(BJ)_dispersion's_part_of_PBE0's_value_kJ_per_mol": 22.8}, "the_broken_bond_in_PBE0-D3(BJ)": {"ligand": "nPr", "distances_Å": {"Si–C": 1.876}, "bond_order": 0.82, "relaxed_force_constant_N_per_m": 278, "ligand's_intrinsic_charge_e": -0.3, "ligand's_Bader_charge_e": -0.71, "electronic_energy_to_part_the_unrelaxed_fragments_kJ_per_mol": 415, "their_relaxation_afterwards_kJ_per_mol": {"the rest": -8, "the ligand": -38}}, "ceilings_on_the_rate": {"method": "A rough ceiling, as no path was searched: the equilibrium constant, times the rate at which the two products would rejoin if every collision of hard spheres 5 Å across did so, and at most kT/h. A barrier to rejoining, a change of spin or the need to line up makes the real rate lower, perhaps by powers of ten. It's the forward rate alone, in the high-pressure limit, so a small molecule at a reactor's pressure can be far slower, and a surface far faster. The rates aren't checked against measurements, and an error of 10 kJ/mol changes one 8-fold at 300 °C. The methods share their entropies, whose error can be tenfold too, and isn't in the spread.", "200 °C": {"log10_of_the_rate_per_s": {"ωB97M-V": -20.9, "PBE0-D3(BJ)": -17.8, "r²SCAN-D4": -15.5, "ωB97M(2)": -20.6, "CCSD(T)": -19.9}, "spread_across_methods_in_powers_of_ten": 5.4, "in_ωB97M-V": {"set_by": "the products' parting", "ΔH_kJ_per_mol": 382, "log10_of_the_prefactor_of_exp(−ΔH/RT)_per_s": 21.2}}, "300 °C": {"log10_of_the_rate_per_s": {"ωB97M-V": -13.6, "PBE0-D3(BJ)": -11.0, "r²SCAN-D4": -9.1, "ωB97M(2)": -13.3, "CCSD(T)": -12.8}, "spread_across_methods_in_powers_of_ten": 4.4, "in_ωB97M-V": {"set_by": "the products' parting", "ΔH_kJ_per_mol": 381, "log10_of_the_prefactor_of_exp(−ΔH/RT)_per_s": 21.2}}, "400 °C": {"log10_of_the_rate_per_s": {"ωB97M-V": -8.4, "PBE0-D3(BJ)": -6.2, "r²SCAN-D4": -4.6, "ωB97M(2)": -8.2, "CCSD(T)": -7.7}, "spread_across_methods_in_powers_of_ten": 3.8, "in_ωB97M-V": {"set_by": "the products' parting", "ΔH_kJ_per_mol": 380, "log10_of_the_prefactor_of_exp(−ΔH/RT)_per_s": 21.1}}}, "species": [{"species": "Si(nPr)(NMe2)3", "name": "tris(dimethylamino)(propyl)silane", "formula": "C9H25N3Si", "spin": "singlet", "starts_relaxed": {"by the learned potential": 40, "by DFT, until clearly higher": 2}, "in_PBE0-D3(BJ)": {"bonds_to_the_centre": [{"ligand": "nPr", "count": 1, "distances_Å": {"Si–C": 1.876}, "bond_order": 0.82, "relaxed_force_constant_N_per_m": 278, "ligand's_intrinsic_charge_e": -0.3}, {"ligand": "NMe2", "count": 3, "distances_Å": {"Si–N": 1.727}, "bond_order": 0.82, "relaxed_force_constant_N_per_m": 385, "ligand's_intrinsic_charge_e": -0.37}], "angles_degrees": {"C–Si–N": [108, 114], "N–Si–N": [105, 117]}, "centre's_charge_e": {"intrinsic": 1.41, "Bader": 3.07}, "dipole_moment_D": 0.29, "highest_filled_level_eV": -5.72, "orbital_gap_eV": 5.46, "zero_point_energy_kJ_per_mol": 901.8, "entropy_at_298_K_J_per_mol_K": 580, "strongest_harmonic_infrared_bands_[cm⁻¹,km/mol]": [[1021, 398], [1326, 201], [2971, 238], [2977, 377], [3010, 337]], "atoms_Å": "Si 0.000 0.000 0.000; C -2.888 -1.632 2.629; C -1.773 -0.749 2.096; C -1.347 -1.116 0.677; H -3.181 -1.347 3.642; H -3.775 -1.568 1.994; H -2.579 -2.680 2.654; H -2.095 0.297 2.116; H -0.911 -0.803 2.768; H -1.063 -2.173 0.636; H -2.208 -1.018 0.005; C 1.039 0.459 -2.511; N 0.147 -0.321 -1.691; C -0.205 -1.578 -2.299; H 1.991 -0.057 -2.700; H 1.262 1.413 -2.031; H 0.586 0.674 -3.488; H -0.902 -2.134 -1.674; H 0.673 -2.218 -2.475; H -0.688 -1.417 -3.271; C 2.570 0.627 0.796; N 1.414 -0.216 0.971; C 1.736 -1.454 1.629; H 2.296 1.556 0.298; H 3.353 0.139 0.197; H 3.017 0.885 1.766; H 2.470 -2.050 1.066; H 0.847 -2.069 1.767; H 2.165 -1.267 2.622; C -0.157 2.453 1.309; N -0.357 1.683 0.109; C -1.206 2.353 -0.843; H 0.446 1.896 2.025; H -1.110 2.706 1.795; H 0.355 3.401 1.092; H -0.765 3.307 -1.164; H -1.351 1.732 -1.726; H -2.195 2.580 -0.419"}}, {"species": "Si(NMe2)3", "name": "tris(dimethylamido)silicon", "formula": "C6H18N3Si", "spin": "doublet", "⟨S²⟩_in_ωB97M-V": 0.752, "starts_relaxed": {"by the learned potential": 32, "by DFT, until clearly higher": 1}, "in_PBE0-D3(BJ)": {"bonds_to_the_centre": [{"ligand": "NMe2", "count": 3, "distances_Å": {"Si–N": 1.728}, "bond_order": 0.89, "relaxed_force_constant_N_per_m": 370, "ligand's_intrinsic_charge_e": -0.33}], "angles_degrees": {"N–Si–N": [108, 110]}, "centre's_charge_e": {"intrinsic": 1.02, "Bader": 2.32}, "centre's_intrinsic_spin_population": 0.68, "dipole_moment_D": 0.96, "highest_filled_level_eV": -4.45, "orbital_gap_eV": 3.3, "zero_point_energy_kJ_per_mol": 650.1, "entropy_at_298_K_J_per_mol_K": 510, "strongest_harmonic_infrared_bands_[cm⁻¹,km/mol]": [[1016, 439], [1243, 182], [1325, 171], [2982, 630], [3016, 274]], "atoms_Å": "Si 0.000 0.000 0.000; C -2.294 -1.256 -1.024; N -1.234 -1.208 -0.052; C -1.082 -2.426 0.703; H -3.261 -1.434 -0.537; H -2.355 -0.309 -1.560; H -2.146 -2.060 -1.758; H -0.238 -2.343 1.391; H -0.901 -3.293 0.054; H -1.980 -2.638 1.297; C 0.064 0.941 -2.590; N -0.280 1.191 -1.214; C -0.769 2.521 -0.964; H -0.813 1.019 -3.247; H 0.477 -0.064 -2.700; H 0.816 1.653 -2.955; H -0.973 2.652 0.098; H -1.700 2.715 -1.516; H -0.042 3.284 -1.272; C 1.098 1.516 2.009; N -0.021 0.727 1.562; C -1.047 0.552 2.556; H 1.855 1.578 1.225; H 1.572 1.080 2.899; H 0.791 2.539 2.265; H -0.662 0.051 3.454; H -1.862 -0.047 2.151; H -1.459 1.520 2.874"}}, {"species": "nPr", "name": "propyl radical", "formula": "C3H7", "smiles": "[CH2]CC", "spin": "doublet", "⟨S²⟩_in_ωB97M-V": 0.753}], "run_times": ["search over shapes, conformers and spins, with the learned potential OrbMol-v2, 3 runs (10 to 38 atoms): 22 to 363 s each on 4 vCPUs (AMD EPYC).", "PBE0-D3(BJ) relaxations and vibrations, in the DFT code, 2 runs (28 to 38 atoms): 95 to 225 s each on 16 vCPUs (AMD EPYC).", "single points in four functionals, with PBE0's charges and bond orders, in the DFT code, 2 runs (28 to 38 atoms): 55 to 210 s each on 16 vCPUs (AMD EPYC).", "PBE0-D3(BJ) relaxations and vibrations, in the DFT code (10 atoms): 15 s on 4 vCPUs (AMD EPYC).", "single points in four functionals, with PBE0's charges and bond orders, in the DFT code (10 atoms): 35 s on 4 vCPUs (AMD EPYC).", "CCSD(T) in a triple-zeta basis, and MP2 in a quadruple-zeta one, in the DFT code, 2 runs (28 to 38 atoms): 60 to 66 s each on one H200.", "CCSD(T) in a triple-zeta basis, and MP2 in a quadruple-zeta one, in the DFT code (10 atoms): 22 s on 8 vCPUs (AMD EPYC).", "PBE0-D3(BJ) single points of the two unrelaxed fragments, in the DFT code (28 atoms): 12 s on 8 vCPUs (AMD EPYC)."]}